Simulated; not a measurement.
{"series": "Core levels after a step on α-cristobalite SiO₂(101) with 4.9 single silanols per nm²: H₂O replaces one Cl of grafted MoCl₅ after another", "what_changes": "the number of ligands already replaced", "about": "These values are gathered from the members' own records, and the series may have further members that aren't given here. A pair of members is compared in the methods that have both. The methods disagree on it if two put it in opposite orders, each by more than any stated margin, and it's otherwise too close to tell if one is within that margin. Signs are counted likewise. A percentage is null where the mean size is within the margin. Agreement between methods doesn't show that they're right.", "quantities": [{"quantity": "Mo 3d5/2 binding energy from the clean face's vacuum level, in eV", "methods_and_checks": ["Plane-wave PAW DFT in VASP 6.6.1, as the difference of total energies with and without a core hole, corrected on a surface for the hole's periodic images. Each functional takes the same structure, which r²SCAN+rVV10 in our DFT code relaxed, mostly from a learned potential's proposal. Each element's binding energies are tied to one measured line, so the functionals' agreement on their size shows little, and it's their changes between members that test them. The runs have a frozen core, and on our test molecules r²SCAN's 2p shifts of Al, Si, P and S were on average 6 to 7% larger than all-electron PySCF's, by up to 0.6 eV, and some metals' were off by as large a share or more. A small shift whose initial- and final-state parts nearly cancel can be off by a larger one. A member with unlike atoms of an element gives the sort that its note names. Unless the quantity names an element, that atom can be of another element from one member to the next, as the one that binds comes first. Outside metals each face has its own zero, its vacuum level, so a change of binding energy between faces includes that of their potentials, and spectra wouldn't show it as it stands. Members can differ in their site and coverage, and their own records have the known errors."], "members": [{"member": "0", "note": "3d5/2 of Mo in Cl3HMoO, bonded to O and 3 Cl, and to O of the surface; its own record has a doubt; its sort is unchecked against measurements", "r²SCAN": 238.38, "HSE06": 239.17, "PBEsol": 237.8}, {"member": "1", "note": "3d5/2 of Mo in Cl2H2MoO2, bonded to 2 O and 2 Cl, and to O of the surface; its own record has a doubt; its sort is unchecked against measurements", "r²SCAN": 238.48, "HSE06": 239.28, "PBEsol": 237.92}, {"member": "2", "note": "3d5/2 of Mo in ClH3MoO3, bonded to 3 O and Cl, and to 2 O of the surface; its own record has a doubt; its sort is unchecked against measurements", "r²SCAN": 238.02, "HSE06": 238.83, "PBEsol": 237.46}], "agreement": {"margin": 0.1, "all methods": {"on_each_member's_sign": {"agree": 3, "disagree": 0}, "on_each_pair's_order": {"agree": 2, "disagree": 0, "too_close_to_tell": 1}}, "HSE06 against r²SCAN": {"on_each_member's_sign": {"agree": 3, "disagree": 0}, "on_each_pair's_order": {"agree": 2, "disagree": 0, "too_close_to_tell": 1}, "mean_difference": 0.8, "mean_absolute_difference_as_percent_of_the_mean_size": 0.3, "mean_absolute_difference_in_changes_between_members_as_percent_of_their_mean_size": 4.3}, "PBEsol against r²SCAN": {"on_each_member's_sign": {"agree": 3, "disagree": 0}, "on_each_pair's_order": {"agree": 2, "disagree": 0, "too_close_to_tell": 1}, "mean_difference": -0.567, "mean_absolute_difference_as_percent_of_the_mean_size": 0.2, "mean_absolute_difference_in_changes_between_members_as_percent_of_their_mean_size": 4.3}}}, {"quantity": "Cl 2p3/2 binding energy from the clean face's vacuum level, in eV", "methods_and_checks": ["Plane-wave PAW DFT in VASP 6.6.1, as the difference of total energies with and without a core hole, corrected on a surface for the hole's periodic images. Each functional takes the same structure, which r²SCAN+rVV10 in our DFT code relaxed, mostly from a learned potential's proposal. Each element's binding energies are tied to one measured line, so the functionals' agreement on their size shows little, and it's their changes between members that test them. The runs have a frozen core, and on our test molecules r²SCAN's 2p shifts of Al, Si, P and S were on average 6 to 7% larger than all-electron PySCF's, by up to 0.6 eV, and some metals' were off by as large a share or more. A small shift whose initial- and final-state parts nearly cancel can be off by a larger one. A member with unlike atoms of an element gives the sort that its note names. Unless the quantity names an element, that atom can be of another element from one member to the next, as the one that binds comes first. Outside metals each face has its own zero, its vacuum level, so a change of binding energy between faces includes that of their potentials, and spectra wouldn't show it as it stands. Members can differ in their site and coverage, and their own records have the known errors."], "members": [{"member": "0", "note": "2p3/2 of Cl in Cl3HMoO, bonded to Mo; its sort is unchecked against measurements", "r²SCAN": 204.63, "HSE06": 204.69, "PBEsol": 204.63}, {"member": "1", "note": "2p3/2 of Cl in Cl2H2MoO2, bonded to Mo; the mean of 1 at 204.60 and 1 at 205.19 in r²SCAN; its own record has a doubt; its sort is unchecked against measurements", "r²SCAN": 204.9, "HSE06": 204.98, "PBEsol": 204.9}, {"member": "2", "note": "2p3/2 of Cl in ClH3MoO3, bonded to Mo; its own record has a doubt; its sort is unchecked against measurements", "r²SCAN": 204.01, "HSE06": 204.09, "PBEsol": 204.06}], "agreement": {"margin": 0.1, "all methods": {"on_each_member's_sign": {"agree": 3, "disagree": 0}, "on_each_pair's_order": {"agree": 3, "disagree": 0}}, "HSE06 against r²SCAN": {"on_each_member's_sign": {"agree": 3, "disagree": 0}, "on_each_pair's_order": {"agree": 3, "disagree": 0}, "mean_difference": 0.0733, "mean_absolute_difference_as_percent_of_the_mean_size": 0.0, "mean_absolute_difference_in_changes_between_members_as_percent_of_their_mean_size": 2.2}, "PBEsol against r²SCAN": {"on_each_member's_sign": {"agree": 3, "disagree": 0}, "on_each_pair's_order": {"agree": 3, "disagree": 0}, "mean_difference": 0.0167, "mean_absolute_difference_as_percent_of_the_mean_size": 0.0, "mean_absolute_difference_in_changes_between_members_as_percent_of_their_mean_size": 5.6}}}, {"quantity": "O 1s binding energy from the clean face's vacuum level, in eV", "methods_and_checks": ["Plane-wave PAW DFT in VASP 6.6.1, as the difference of total energies with and without a core hole, corrected on a surface for the hole's periodic images. Each functional takes the same structure, which r²SCAN+rVV10 in our DFT code relaxed, mostly from a learned potential's proposal. Each element's binding energies are tied to one measured line, so the functionals' agreement on their size shows little, and it's their changes between members that test them. The runs have a frozen core, and on our test molecules r²SCAN's 2p shifts of Al, Si, P and S were on average 6 to 7% larger than all-electron PySCF's, by up to 0.6 eV, and some metals' were off by as large a share or more. A small shift whose initial- and final-state parts nearly cancel can be off by a larger one. A member with unlike atoms of an element gives the sort that its note names. Unless the quantity names an element, that atom can be of another element from one member to the next, as the one that binds comes first. Outside metals each face has its own zero, its vacuum level, so a change of binding energy between faces includes that of their potentials, and spectra wouldn't show it as it stands. Members can differ in their site and coverage, and their own records have the known errors."], "members": [{"member": "0", "note": "1s of O in Cl3HMoO, bonded to H and Mo; its sort is unchecked against measurements", "r²SCAN": 537.79, "HSE06": 537.82, "PBEsol": 537.78}, {"member": "1", "note": "1s of O in Cl2H2MoO2, bonded to H and Mo; its own record has a doubt; its sort is unchecked against measurements", "r²SCAN": 537.72, "HSE06": 537.73, "PBEsol": 537.71}, {"member": "2", "note": "1s of O in ClH3MoO3, bonded to H and Mo; the mean of 2 at 537.36 and 1 at 537.35 in r²SCAN; its own record has a doubt; its sort is unchecked against measurements", "r²SCAN": 537.36, "HSE06": 537.39, "PBEsol": 537.36}], "agreement": {"margin": 0.1, "all methods": {"on_each_member's_sign": {"agree": 3, "disagree": 0}, "on_each_pair's_order": {"agree": 2, "disagree": 0, "too_close_to_tell": 1}}, "HSE06 against r²SCAN": {"on_each_member's_sign": {"agree": 3, "disagree": 0}, "on_each_pair's_order": {"agree": 2, "disagree": 0, "too_close_to_tell": 1}, "mean_difference": 0.0233, "mean_absolute_difference_as_percent_of_the_mean_size": 0.0, "mean_absolute_difference_in_changes_between_members_as_percent_of_their_mean_size": 4.7}, "PBEsol against r²SCAN": {"on_each_member's_sign": {"agree": 3, "disagree": 0}, "on_each_pair's_order": {"agree": 2, "disagree": 0, "too_close_to_tell": 1}, "mean_difference": -0.00667, "mean_absolute_difference_as_percent_of_the_mean_size": 0.0, "mean_absolute_difference_in_changes_between_members_as_percent_of_their_mean_size": 2.3}}}, {"quantity": "shift from the substrate's own line, of a surface atom that the species has changed, in eV", "methods_and_checks": ["Plane-wave PAW DFT in VASP 6.6.1, as the difference of total energies with and without a core hole, corrected on a surface for the hole's periodic images. Each functional takes the same structure, which r²SCAN+rVV10 in our DFT code relaxed, mostly from a learned potential's proposal. Each element's binding energies are tied to one measured line, so the functionals' agreement on their size shows little, and it's their changes between members that test them. The runs have a frozen core, and on our test molecules r²SCAN's 2p shifts of Al, Si, P and S were on average 6 to 7% larger than all-electron PySCF's, by up to 0.6 eV, and some metals' were off by as large a share or more. A small shift whose initial- and final-state parts nearly cancel can be off by a larger one. A member with unlike atoms of an element gives the sort that its note names. Unless the quantity names an element, that atom can be of another element from one member to the next, as the one that binds comes first. Outside metals each face has its own zero, its vacuum level, so a change of binding energy between faces includes that of their potentials, and spectra wouldn't show it as it stands. Members can differ in their site and coverage, and their own records have the known errors."], "members": [{"member": "0", "note": "1s of surface O bonded to Si, and to Mo of the species; its sort is unchecked against measurements", "r²SCAN": 0.35, "HSE06": 0.41, "PBEsol": 0.36}, {"member": "1", "note": "1s of surface O bonded to Si, and to Mo of the species; its own record has a doubt; its sort is unchecked against measurements", "r²SCAN": 0.28, "HSE06": 0.33, "PBEsol": 0.3}, {"member": "2", "note": "1s of surface O bonded to Si, and to Mo of the species; its own record has a doubt; its sort is unchecked against measurements", "r²SCAN": -1.38, "HSE06": -1.36, "PBEsol": -1.3}], "agreement": {"margin": 0.1, "all methods": {"on_each_member's_sign": {"agree": 3, "disagree": 0}, "on_each_pair's_order": {"agree": 2, "disagree": 0, "too_close_to_tell": 1}}, "HSE06 against r²SCAN": {"on_each_member's_sign": {"agree": 3, "disagree": 0}, "on_each_pair's_order": {"agree": 2, "disagree": 0, "too_close_to_tell": 1}, "mean_difference": 0.0433, "mean_absolute_difference_as_percent_of_the_mean_size": 6.5, "mean_absolute_difference_in_changes_between_members_as_percent_of_their_mean_size": 2.3}, "PBEsol against r²SCAN": {"on_each_member's_sign": {"agree": 3, "disagree": 0}, "on_each_pair's_order": {"agree": 2, "disagree": 0, "too_close_to_tell": 1}, "mean_difference": 0.0367, "mean_absolute_difference_as_percent_of_the_mean_size": 5.5, "mean_absolute_difference_in_changes_between_members_as_percent_of_their_mean_size": 4.0}}}]}